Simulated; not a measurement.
{"formula": "Ag2UO2F4", "space_group": "C2/m", "property": "band gap", "method": {"name": "HSE06, without phonons or spin–orbit coupling, but for the values that name the coupling", "program": "dft", "known_error": ""}, "notes": ["The change that spin–orbit coupling makes to the gap is from HSE06 made self-consistent with it.", "Coordinates of k are in the reciprocal axes of the conventional cell."], "values": {"band_gap_eV": 3.62, "gap_type": "indirect", "valence_top_at": "zone-boundary point k = (0.5, 0.5, 0)", "conduction_bottom_at": "zone-boundary point k = (0.5, 0.5, −0.5)", "least_direct_gap_eV": 3.72, "least_direct_gap_at": "zone-boundary point k = (0.5, 0.5, 0)", "band_gap_with_spin_orbit_eV": 3.38, "least_direct_gap_with_spin_orbit_eV": 3.48}, "structure": {"cell": {"a": 9.833, "b": 6.408, "c": 4.077, "beta": 98.73}, "sites": [["Ag", "4i", 0.3596, 0, 0.645], ["U", "2a", 0, 0, 0], ["O", "4i", 0.1293, 0, 0.3715], ["F", "8j", 0.1067, 0.2813, 0.8444]], "relaxed_in": "r²SCAN", "starting_structure": "a calculated one from the Alexandria database"}, "ground_state": {"method": "r²SCAN", "program": "dft", "energy_above_hull_meV_per_atom": 15, "band_gap_eV": 1.75, "band_gap_with_spin_orbit_eV": 1.54, "magnetic_order": "none"}, "notes_on_the_results": {"notes": ["A uranyl group also absorbs light from about 2.5 eV (Skrodzki et al., 2018, Sci. Rep. 8, 11629), by an excitation within the group, which a band gap leaves out."]}, "run_times": {"this_property": ["HSE06 single point with band energies, 2 runs (9 atoms): 42 s (36 k-points, bands at 3 k-points) and 88 s (72 k-points, bands at 5 k-points) on 16 vCPUs (Intel Xeon).", "HSE06+SOC single point with band energies (9 atoms, 36 k-points, bands at 3 k-points): 2.3 min on 16 vCPUs (Intel Xeon).", "Together these used 71 vCPU-minutes."]}}